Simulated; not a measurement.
{"formula": "Cr3MnB4", "space_group": "Pmm2", "property": "altermagnetism and spin splitting", "method": {"name": "r²SCAN", "program": "dft", "known_error": "Its classing of a given order agreed with a second analysis for all 137 antiferromagnets in our tests, so it is as sure as the calculated order and structure."}, "notes": ["The remaining notes are on the crystal's structure and ground state.", "r²SCAN puts the magnetic metals Cr, Fe and Co too low in energy beside many of their compounds, so one that has been made can seem unstable, most of all where that element is among its competing phases.", "r²SCAN can give a metal moments that are too large, or that the real one lacks, and can choose the wrong order."], "structure": {"cell": {"a": 2.909, "b": 2.937, "c": 7.784}, "sites": [["Cr", "1a", 0, 0, 0], ["Cr", "1b", 0, 0.5, 0.4994], ["Cr", "1c", 0.5, 0, 0.2894], ["Mn", "1d", 0.5, 0.5, 0.7873], ["B", "1a", 0, 0, 0.7105], ["B", "1b", 0, 0.5, 0.208], ["B", "1c", 0.5, 0, 0.5784], ["B", "1d", 0.5, 0.5, 0.0772]], "relaxed_in": "r²SCAN", "starting_structure": "a guess, made by putting other elements into another crystal's structure, and relaxing or resizing it with learned potentials"}, "values": {"is_altermagnet": false, "largest_spin_moment_within_a_sphere_μB": 2.26}, "ground_state": {"method": "r²SCAN", "program": "dft", "energy_above_hull_meV_per_atom": 14, "magnetic_order": "antiferromagnetic"}, "notes_on_the_results": {"notes": ["In the calculated order, spins are opposed in all of the Cr3–Cr3 pairs at 2.91 Å and in all of the Mn–Mn pairs at 2.91 Å. An element's sites are numbered as they come in the structure. The real crystal's pattern can be another.", "It isn't an altermagnet, since a translation takes one spin's atoms to the other's, which makes the two spins' bands the same at every k-point. None of the orders that were searched is one."]}}